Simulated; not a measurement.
{"formula": "HfAs2O7", "space_group": "P2_1/c", "property": "point defect", "of": {"defect": "interstitial H"}, "method": {"name": "HSE06 supercell at one k-point, with the atoms held where r²SCAN left them after a search in PBEsol, and corrected for its size", "program": "VASP 6.6.1, with our DFT code for the band gap and the permittivities, and pydefect 0.10.1 for the correction"}, "notes": ["Charges from +1 to −1 were calculated, in a supercell of 80 atoms whose images lie 10.2 Å apart. There, at one mean-value k-point, away from Γ, VASP relaxed eleven defect structures with PBEsol, and then, with r²SCAN, the best at each charge that the defect held. A relaxation stops, often at its first step in the second functional, once it is predicted to gain under 4 meV more in the first or 8 meV in the second, and that gain is counted. One that runs out of steps may have up to 50 meV left. The size correction (after Kumagai and Oba) uses a static permittivity of 8.0 to 8.5 by axis.", "VASP then ran HSE06 on four of the defect's structures and on the perfect cell, with the atoms held. Those are the states that were stable in r²SCAN or might become so, and the hybrid hasn't tested any other charge. The valence-band top is the perfect cell's highest level, moved by r²SCAN's step from its k-point to the true top, and the gap of 6.2 eV is HSE06's by our DFT code. These values leave out spin–orbit coupling, which hardly changes the ground state's gap.", "Only its likeliest places were calculated, so a lower one may have been missed. Only the nearest neighbours are listed, so longer bonds may be left out.", "The remaining notes are on the crystal's structure and ground state.", "The gap in r²SCAN is typically 20 to 30% too narrow, by our tests."], "caution": "Some of these results are doubtful; see the notes after them.", "structure": {"cell": {"a": 5.423, "b": 13.27, "c": 10.186, "beta": 121.48}, "sites": [["Hf", "4e", 0.1314, 0.1531, 0.345], ["As", "4e", 0.2828, 0.6865, 0.5653], ["As", "4e", 0.3901, 0.0204, 0.69], ["O", "4e", 0.0191, 0.6768, 0.3828], ["O", "4e", 0.1395, 0.5282, 0.2186], ["O", "4e", 0.1822, 0.7457, 0.1666], ["O", "4e", 0.2676, 0.1197, 0.5729], ["O", "4e", 0.3294, 0.5623, 0.6314], ["O", "4e", 0.4036, 0.2233, 0.9112], ["O", "4e", 0.4621, 0.0665, 0.3649]], "relaxed_in": "r²SCAN", "starting_structure": "a guess, made by putting other elements into another crystal's structure, and relaxing or resizing it with learned potentials"}, "values": {"host_band_gap_eV": 6.24, "stable_charges": [1, -1], "transition_levels": [{"charges": "+1/-1", "above_valence_band_eV": 4.05, "below_conduction_band_eV": 2.19}]}, "ground_state": {"method": "r²SCAN", "program": "our DFT code", "energy_above_hull_meV_per_atom": 0, "magnetic_order": "none"}, "notes_on_the_results": {"notes": ["As the Fermi level rises through the gap, the defect's charge goes from +1 to −1. (+1/−1) lies 4.05 eV above the valence-band top and 2.19 eV below the conduction-band bottom. It takes more than one electron at once (negative U), and there the charge 0 lies 0.72 eV higher.", "Counting from the valence-band top, the study from r²SCAN's energies, in the same gap, has (+1/−1) at 3.94 eV.", "At a charge of +1, it has 1 O at 1.03 Å. At a charge of −1, it has 1 O at 0.98 Å, and one O atom has moved 1.1 Å towards it.", "In r²SCAN the lowest state at a charge of −1 came from the proton's own structure, and lies 0.56 eV below the best from the other starting structures. From +1 to that state the H stays bonded to O, and one As–O bond lengthens from 1.77 to 2.63 Å.", "HSE06 often makes so wide a gap too narrow, by a few tenths of an eV or, in the widest, by over 2 eV, so levels may lie further from one edge or both than is given, and one just inside the true gap may be missed."], "on_the_method": {"known_error": "This sort of defect wasn't checked systematically, but donors' levels deeper than 0.1 eV were 0.3 eV from measured ones on average, and anion vacancies' 0.5 eV."}}, "run_times": {"this_property": ["Our DFT code, r²SCAN single point (40 atoms, 24 k-points): 13 s on 16 vCPUs (AMD EPYC).", "Our DFT code, HSE06 single point (40 atoms, 12 k-points): 2.5 min on 32 vCPUs (AMD EPYC).", "Our DFT code, r²SCAN single point with band energies (40 atoms, 40 k-points, bands at 4 k-points): 18 s on 16 vCPUs (AMD EPYC).", "Our DFT code, r²SCAN DFPT Γ-point phonons, permittivity and Born charges with their ground state (40 atoms, 24 k-points, further k-points of its own for the field's response): 3.9 min on 16 vCPUs (AMD EPYC).", "pydefect, finite-size charge corrections, 15 runs: 2 to 4 s each on 4 vCPUs, summing to 36 s.", "Its runs, timed or not, include those on the perfect crystal, and the semilocal search for the defect's structures."]}}